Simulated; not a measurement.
{"formula": "La2Au3Ge5", "space_group": "Ibam", "property": "Mössbauer parameters", "of": {"nucleus": "197Au"}, "method": {"name": "r²SCAN", "program": "dft", "known_error": "Those of linear gold(I) were 11 to 38% too small, and those of square-planar gold(III) up to 1.9 mm/s off, most of all where the measured one is near zero."}, "notes": ["Spin–orbit coupling is left out, which can move the gradients at and beside Au. In our tests it moved some heavy elements' by next to nothing, and Bi's in Bi₂Se₃ by over half.", "The line was fitted to shifts from −1.47 to +2.45 mm/s, so one outside that range may be further off."], "caution": "Some of these results are doubtful; see the notes after them.", "structure": {"cell": {"a": 10.143, "b": 12.779, "c": 6.561}, "sites": [["La", "8j", 0.2407, 0.3786, 0], ["Au", "4a", 0, 0, 0.25], ["Au", "8j", 0.1196, 0.6325, 0], ["Ge", "4b", 0.5, 0, 0.25], ["Ge", "8g", 0, 0.2389, 0.25], ["Ge", "8j", 0.1347, 0.1182, 0]], "relaxed_in": "r²SCAN", "starting_structure": "a calculated one from the Alexandria database"}, "values": {"sites": {"Au1": {"isomer_shift_mm_per_s": null, "quadrupole_splitting_mm_per_s": -1.75, "Vzz_1e21_V_per_m2": -16.5, "asymmetry": 0.11, "Vzz_axis": "along a"}, "Au2": {"isomer_shift_mm_per_s": null, "quadrupole_splitting_mm_per_s": -0.39, "Vzz_1e21_V_per_m2": -3.55, "asymmetry": 0.46, "Vzz_axis": "along a (towards a neighbouring Ge)"}}}, "ground_state": {"method": "r²SCAN", "program": "dft", "energy_above_hull_meV_per_atom": 66, "magnetic_order": "none"}, "notes_on_the_results": {"notes": ["The parameters are for atoms at rest. Velocities are for the γ ray of 77.3 keV. The splitting has the sign of eQVzz, for the ground level's tabulated quadrupole moment Q of +547 mb (Stone, IAEA, INDC(NDS)-0833, 2021). A site's number counts its element's sites in the structure's order.", "At Au1 the isomer shift comes out as +2.86 mm/s.", "At Au2 the isomer shift comes out as +3.11 mm/s.", "At Au2, a coarser mesh of k-points changes the quadrupole splitting by 0.07 mm/s.", "By Löwdin's projections in the DFT code, Au1's d orbitals hold 9.58 electrons, and dxy + dx²−y² − (dxz + dyz)/2 − dz² is +0.02, with z along the axis of Vzz; Au2's d orbitals hold 9.53 electrons, and dxy + dx²−y² − (dxz + dyz)/2 − dz² is +0.01, with z along the axis of Vzz. These counts move charge from anions to cations, so they compare only between sites with like neighbours, and to about 0.03 electron. A positive imbalance makes Vzz more positive, but uneven p orbitals, which aren't counted, often outweigh it.", "The isomer shift is against a source in Pt, from the density at the nucleus by a straight line that is fitted to the measured shifts of 12 sites. It misses those by nearly a fifth of their range, so the shift isn't given as a value."]}, "run_times": {"this_property": ["r²SCAN single point with electric field gradients (20 atoms, 540 k-points): 93 s on 16 vCPUs (Intel Xeon).", "r²SCAN single point with electric field gradients on a coarser k-mesh as a check (20 atoms, 256 k-points): 1.7 min on 4 vCPUs (Intel Xeon).", "r²SCAN single point (20 atoms, 256 k-points): 52 s on 16 vCPUs (Intel Xeon).", "Together these used 45 vCPU-minutes."]}}